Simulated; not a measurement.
{"formula": "InCrF4", "space_group": "C2/c", "property": "Bader charges", "method": {"name": "r²SCAN+U (U = 1 eV on Cr), with Bader's analysis of the density", "program": "our DFT code", "known_error": "In our tests on over 100 crystals, our DFT code's and VASP's mean charges of an element differed by 0.01 e in the median, and by about 0.3 e at most, in perchlorates, where our DFT code's match a calculation with all the electrons."}, "notes": ["A Bader charge is not an oxidation state: in a salt it's usually smaller, and in an alloy it also counts how the atoms share the space.", "Our own script averages the atoms' charges, and gives any maximum of the density on a bond between two like atoms of a non-metal or metalloid to those atoms.", "The remaining notes are on the crystal's structure and ground state.", "In our tests on five chlorides and bromides, the gap in r²SCAN with a U was up to 1.5 eV too narrow. We have tested no fluoride, whose gap may be several eV too narrow.", "r²SCAN+U can choose the wrong magnetic order, or give one to a crystal that really has none."], "structure": {"cell": {"a": 13.374, "b": 5.002, "c": 5.362, "beta": 107.07}, "sites": [["In", "4e", 0, 0.2323, 0.25], ["Cr", "4c", 0.25, 0.25, 0], ["F", "8f", 0.1119, 0.3842, 0.9264], ["F", "8f", 0.2099, 0.05, 0.6774]], "relaxed_in": "r²SCAN+U (U = 1 eV on Cr)", "starting_structure": "a calculated one from the Alexandria database"}, "values": {"mean_charges_e": {"In": 0.94, "Cr": 2.08, "F": -0.75}, "mean_basin_volumes_Å3": {"In": 25.1, "Cr": 7.5, "F": 13.3}}, "ground_state": {"method": "r²SCAN+U", "program": "our DFT code", "energy_above_hull_meV_per_atom": 0, "magnetic_order": "antiferromagnetic"}, "run_times": {"this_property": ["Our DFT code, r²SCAN+U single point with Bader charges (12 atoms, 243 k-points, spin-polarised): 36 s on 16 vCPUs (AMD EPYC)."]}}